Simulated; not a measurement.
{"formula": "Li4OsO5", "space_group": "I4/m", "property": "effective masses", "method": {"name": "r²SCAN without spin–orbit coupling or phonons, as the bare bands' conductivity masses, averaged over each edge's carriers at 300 K", "program": "The DFT code and BoltzTraP2 26.3.1"}, "notes": ["A carrier's mass is the harmonic mean over directions.", "The distance to the next band is the least at one k-point, among the states within 0.1 eV of the edge.", "The masses are averaged over magnetic domains.", "Spin–orbit coupling on its heavy atoms can change the masses markedly.", "The moments are held in their order, which a real crystal may have lost at 300 K. Another order, even of nearly the same energy, can halve or double a heavy mass.", "The remaining notes are on the crystal's structure and ground state.", "The magnetic orders were compared without spin–orbit coupling, which is strong on Os, and can change which is lowest.", "r²SCAN can choose the wrong magnetic order, or give one to a crystal that really has none."], "caution": "Some of these results are doubtful; see the notes after them.", "values": {"electron_mass_mₑ": 4.4, "electron_masses_by_direction_mₑ": {"in the ab plane": 3.2, "along c": 18}, "electron_density_of_states_mass_mₑ": 5.9, "effective_density_of_conduction_states_at_300_K_per_cm3": 3.6e+20, "distance_to_the_next_conduction_band_of_its_spin_eV": 0.35, "hole_mass_mₑ": 5.6, "hole_masses_by_direction_mₑ": {"in the ab plane": 5.0, "along c": 7.8}, "hole_density_of_states_mass_mₑ": 12, "effective_density_of_valence_states_at_300_K_per_cm3": 9.8e+20, "distance_to_the_next_valence_band_of_its_spin_eV": 0.02}, "structure": {"cell": {"a": 6.58, "c": 3.954}, "sites": [["Li", "8h", 0.1883, 0.3986, 0], ["Os", "2a", 0, 0, 0], ["O", "2b", 0, 0, 0.5], ["O", "8h", 0.0873, 0.7253, 0]], "relaxed_in": "r²SCAN", "starting_structure": "a calculated one, made by putting other elements into a structure from the Materials Project or the Crystallography Open Database and relaxing it with the learned potential PET-OMat"}, "ground_state": {"method": "r²SCAN", "program": "dft", "energy_above_hull_meV_per_atom": 17, "magnetic_order": "antiferromagnetic"}, "notes_on_the_results": {"notes": ["The gap of these bands, 0.51 eV, is well under HSE06's, 1.69, but HSE06 can overstate the gaps of such compounds, so either may be the nearer.", "The real crystal may be a metal, without these band edges.", "The magnetic cell is twice as large as the crystal's primitive cell. That folds the bands, so the next band can be the same one, brought from another wavevector.", "The remaining notes are on the crystal's structure and ground state.", "The crystal lies 17 meV per atom above another structure of this formula, one from our own calculations in space group P-1.", "Without a U, the gap in r²SCAN of a compound with moments on an open d shell can be several times too narrow."], "on_the_method": {"known_error": "We have no test on magnets or on bands as narrow as its electrons' and holes', whose masses depend strongly on the functional, and whose real carriers often hop as small polarons."}}, "run_times": {"this_property": ["r²SCAN single point with band energies, 6 runs (20 atoms, 280 k-points, spin-polarised): from 11 s (bands at 1 k-point) to 31 s (bands at 320 k-points) on 16 vCPUs (AMD EPYC), summing to 2.2 min.", "BoltzTraP2, band interpolation and Boltzmann transport (20 atoms, 8 bands, 583 irreducible k-points): 20 s on 4 vCPUs (AMD EPYC).", "Together these used 37 vCPU-minutes."]}}